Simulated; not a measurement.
{"formula": "Li2RuO4", "space_group": "P4_122", "property": "Bader charges", "method": {"name": "r²SCAN, with Bader's analysis of the density", "program": "our DFT code", "known_error": "In our tests on over 100 crystals, our DFT code's and VASP's mean charges of an element differed by 0.01 e in the median, and by about 0.3 e at most, in perchlorates, where our DFT code's match a calculation with all the electrons."}, "notes": ["A Bader charge is not an oxidation state: in a salt it's usually smaller, and in an alloy it also counts how the atoms share the space.", "Our own script averages the atoms' charges, and gives any maximum of the density on a bond between two like atoms of a non-metal or metalloid to those atoms.", "Electrons between the atoms, as in an electride, count as an atom's unless the density has a maximum there.", "The remaining notes are on the crystal's structure and ground state.", "Without a U, r²SCAN can turn an insulating oxide or halide with moments into a metal.", "r²SCAN can give a metal moments that are too large, or that the real one lacks, and can choose the wrong order."], "caution": "The crystal's structure or ground state is in some doubt; see the notes after the results.", "values": {"mean_charges_e": {"Li": 0.9, "Ru": 2.23, "O": -1.01}, "mean_basin_volumes_Å3": {"Li": 3.1, "Ru": 9.4, "O": 14.3}}, "structure": {"cell": {"a": 5.953, "c": 8.187}, "sites": [["Li", "4a", 0, 0.2354, 0], ["Li", "4c", 0.2585, 0.2585, 0.375], ["Ru", "4b", 0.5, 0.2238, 0], ["O", "8d", 0.0291, 0.2693, 0.7399], ["O", "8d", 0.2714, 0.4816, 0.9801]], "relaxed_in": "r²SCAN", "starting_structure": "a calculated one from the Alexandria database"}, "ground_state": {"method": "r²SCAN", "program": "our DFT code", "energy_above_hull_meV_per_atom": 44, "magnetic_order": "ferromagnetic"}, "notes_on_the_results": {"notes": ["The remaining notes are on the crystal's structure and ground state.", "The ground state leaves out spin–orbit coupling, which is strong on Ru, and can change or remove the moments, and with them the order and any gap."]}, "run_times": {"this_property": ["Our DFT code, r²SCAN single point with Bader charges (28 atoms, 294 k-points, spin-polarised): 59 s on 16 vCPUs (Intel Xeon)."]}}